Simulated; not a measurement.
{"formula": "Rb", "space_group": "Fddd", "property": "optical response and colour of a metal", "method": {"name": "r²SCAN", "program": "dft", "known_error": "In our tests on 21 metals, its reflectance near 633 nm missed the measured one by 4 percentage points in the median, but by 19 to 28 in copper, TiN and AuAl₂, and in an earlier test by 38 in VN."}, "notes": ["The spectrum is that of independent particles, without local fields or spin–orbit coupling. The free electrons' damping isn't calculated, but taken as 0.1 eV. The transitions between bands are smeared by 0.1 eV, and their lifetimes, which would smooth peaks and dips, are left out.", "A reflectance is a flat surface's at normal incidence, and the colour is that of its mirror reflection in daylight. They and ε are means over polarisations. The film is free-standing and has that mean ε, and the sunlight is AM1.5G. The sphere is far smaller than the wavelength, and a value for a range is a mean over photon energy.", "The lowest plasmon is taken as the first energy at which ε₁ rises through zero with an ε₂ under 2, or under 5 if that zero is sharp. The strongest peak of energy loss can lie far higher."], "caution": "The crystal's structure or ground state is in some doubt; see the notes after the results.", "values": {"unscreened_plasma_energy_of_free_electrons_eV": 3.67, "polarisation_of_plasmon_and_onset": "none, as they are those of the mean ε", "lowest_plasmon_eV": 3.25, "interband_onset_eV": null, "width_of_clear_window_above_plasmon_eV": 13.46, "reflectance_percent": {"450 nm": 71, "550 nm": 83, "633 nm": 86, "650 nm": 87}, "permittivity_at_633_nm": {"ε1": -2.4, "ε2": 0.39}, "interband_ε2": {"0.5 eV": 1.1, "0.75 eV": 0.42, "1 eV": 0.24, "1.25 eV": 0.2, "1.5 eV": 0.2, "2 eV": 0.21, "3 eV": 0.14, "5 eV": 0.19}, "plasmonic_quality_−ε1/ε2_at_633_nm": 6.0, "colour_CIELAB": {"L*": 93, "a*": -2, "b*": 9, "C*": 9}, "sunlight_absorbed_by_an_opaque_piece_percent": 16, "daylight_through_a_10_nm_film_percent": 95, "width_of_hyperbolic_range_eV": 0.0, "absorption_of_a_small_sphere_in_water_um2_per_um3": {"400 to 700 nm": 28, "700 to 1350 nm": 74}, "mean_interband_ε2_from_800_to_2500_nm": 0.35}, "measured": ["Measured on Rb (Im-3m): plasma energy 3.65 eV (from optical plasma edge, core polarisation neglected)."], "structure": {"origin_choice": 2, "cell": {"a": 4.892, "b": 17.83, "c": 17.853}, "sites": [["Rb", "16f", 0.125, 0.2544, 0.125]], "relaxed_in": "r²SCAN", "starting_structure": "a calculated one from the Materials Project"}, "ground_state": {"method": "r²SCAN", "program": "dft", "energy_above_hull_meV_per_atom": 61, "magnetic_order": "none"}, "notes_on_the_results": {"notes": ["With the transitions between bands, the lowest plasmon lies at 3.25 eV, where the mean ε₁ rises through zero and ε₂, with the free electrons' part, is 0.18. By axis, the lowest plasmons are: 3.33 eV along a, 3.22 eV along b and 3.21 eV along c.", "The mean ε₂ of the transitions between bands is already over 1 at 0.3 eV, the lowest energy that is looked at, so no onset is given. But it falls under 1 higher up. Counting only energies below 5 eV, it stays there longest from 0.53 eV, and that stretch ends at 16.71 eV. It stays under 1 from the plasmon up to 16.71 eV, which is a clear window of 13.46 eV.", "At 633 nm, depending on the polarisation, it reflects 84% along a, 87% along b and 87% along c, a contrast of 3 points.", "Between 0.5 and 5 eV, a small sphere of it in water absorbs with its most prominent peak at 1.70 eV, where its cross-section for each volume is 372 μm² per μm³ and ε is −3.5 + 0.47i. The sphere's plasmon needs ε₁ near −3.5 and a small ε₂.", "From 3.22 eV to 3.32 eV, ε₁ is negative for one polarisation and positive for another. But to count as hyperbolic it has to be larger in size than ε₂ in both, and no such range is 0.05 eV wide. Within that stretch it comes nearest at 3.27 eV, where ε is −0.05 + 0.16i along a, 0.04 + 0.19i along b and 0.05 + 0.18i along c.", "The remaining notes are on the crystal's structure and ground state.", "Another structure of this formula, a measured one (COD 9012877) in space group Im-3m, lies 60 meV per atom below the crystal."]}, "run_times": {"this_property": ["r²SCAN single point with independent-particle optics (4 atoms, 160 k-points, 80-point k-mesh for the optics, 116 bands, k·p interpolation between the k-points): 62 s on 4 vCPUs (AMD EPYC)."]}}